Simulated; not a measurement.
{"subject": "A step of wet etching: the Hf–O bond of Hf(OH)₃–OHf(OH)₃, attacked in water by two HF, with 3 further water molecules", "context": "The cluster is a free molecule that stands for one site of HfO₂, with no lattice to hold it. A metal starts with at most four neighbours here, fewer than it has in many solids, and so may react far more easily than its film. Its levels include its uptake of water, which is taken to be fast, so they aren't like for like with a nonmetal's. It can take up only the case's own few waters, which it shares with any second metal, so it may still have too few. The etchant is met in concentrated HF. Clusters and etchants are crossed systematically, so this needn't be a workable etch, and one step's rate isn't a film's etch rate.", "cluster_smiles": "[OH][Hf]([OH])([OH])[O:2][Hf:1]([OH])([OH])[OH]", "etchant_smiles": "[FH:3].F", "numbered_atoms": "1 is the centre, 2 leaves it, and 3 or an atom like it attacks. Protons on N, O, S and halogens are free to move, so the names are of the starting forms.", "total_charge": 0, "method": {"search": "A learned potential (OrbMol-v2), with a correction for the solvent that we fitted to DFT, searched at random for the complexes, intermediates and saddles, with protons passing directly or by way of the other molecules. It kept only paths on which the named etchant breaks the named bond, though a water may bind the centre too, and which leave the cluster's other bonds whole. So an attack by another of the molecules, on another bond or on a capping group may be faster. It also left out structures with a further bridge to a metal, which can be much lower. Most of that search ran on a quicker network that we taught to copy the potential, which then refined the lowest. A second search tried more of the waters on each metal, and other ways of sharing them and their protons, at the minima and saddles of the likelier paths, and a third did so again at those that then seemed to decide the barrier. DFT converged those that seemed clearly lower, and ωB97M-V chose among them. B3LYP-D4 binds each of a metal's ligands about 10 kJ/mol more weakly than ωB97M-V. That, and its liking for H₃O⁺, were then allowed for in choosing those forms, the paths and the side wells. All structures are closed shells, so no path by way of radicals, or of the solid's own electrons and holes, was searched.", "structures_and_vibrations": "B3LYP-D4 in PySCF, in a C-PCM continuum of water with SMD's radii (but at least 2 Å for metals), then converged the lowest candidates, followed each saddle downhill to both its ends by relaxations in short steps, and gave the vibrations, by differences of its forces. Its basis is def2-SVP on H to F, and def2-TZVP on heavier atoms without the main groups' f functions, with diffuse functions on N, chalcogens and halogens. Every structure, vibration and energy here is from DFT or beyond. ", "energies": "Final energies are single points by PySCF, in the def2-TZVPD basis with density fitting, in SMD's continuum of water at 25 °C, with SMD18's radii for Br and I and at least 2 Å for each metal. Elements past Kr have def2's scalar-relativistic core potentials, and there is no other relativity, no spin–orbit coupling and no counterpoise correction. The second continuum is C-PCM, with 1.2 times the van der Waals radii (1.32 Å for H, and at least 2.4 Å for metals) and no surface tensions. The values in a vacuum are on the same structures. There most ions with two or more negative charges don't bind their last electrons, which only the basis holds in. CCSD(T) is a composite estimate of its basis limit in a vacuum, with ωB97M-V's solvation energy added: Hartree–Fock in quadruple zeta, MP2's correlation extrapolated from triple and quadruple zeta (both by PySCF), and Psi4's DLPNO-CCSD(T) less its local MP2 in triple zeta, with its normal cut-offs, but for a tight one on pairs and looser ones on triples. The bases are jun-cc-pV(n+d)Z for H, B to F and Al to Cl, cc-pwCVnZ for the d block, and aug-cc-pwCVnZ less its highest diffuse shell for the heavier p block, with core potentials from Cu on. The d block's outer cores and the heavier p block's d shells are correlated, and other cores are frozen. On 14 small reactions of ours, the local approximation was 0.014 eV (0.6% of their mean size) from canonical CCSD(T) on average, and at most 0.04 eV (3%), and bound every complex a little too weakly.", "charges_and_bond_orders": "Charges, Wiberg's bond orders (both in intrinsic atomic orbitals) and frontier levels are ωB97M-V's in SMD. Atoms are numbered by their lines in that point's own structure, and angles are in degrees.", "free_energies": "A free energy adds to each method's energy the zero-point and thermal terms of a rigid rotor and harmonic oscillator, with Grimme's free-rotor entropy for soft modes, at 1 mol/L. Each state is the lowest arrangement that was found for it, with no symmetry number or entropy of conformers, so values are for one bond. Changes of conformer and of hydrogen bonds, the moves of protons away from an intermediate's centre or within the reactants' and products' complexes, and a metal's uptake of water are all taken to be fast.", "barriers_and_rates": "The barrier is the largest rise in free energy along the path, from the separate reactants, their complex, or any intermediate that is reached before that rise's top. B3LYP-D4, with estimated thermal terms, judges which minima off the path are so reached. But where such a minimum seemed deep enough to raise the barrier, and its way in lay within about 30 kJ/mol of that top, ωB97M-V at 25 °C settles it for all methods. Every method's barrier is along the path that is lowest by ωB97M-V, which needn't be its own lowest. Rates are Eyring's, with no tunnelling or recrossing. The continuum is that of pure water at 25 °C at every temperature, which is a rough stand-in for a hot or concentrated bath, and its own entropy is counted in the energy. Bringing molecules together costs a gas's entropy here, so a barrier from the separate reactants probably grows too fast with temperature, by roughly 15 kJ/mol in 100 K, and these rates give no reliable activation energy."}, "known_errors": "These calculations missed their check against measurements, in every method. On 31 measured rates of molecules in water, ωB97M-V's barriers are 13 kJ/mol (17%) off on average, which is over a hundredfold in rate. It orders 49 of 53 clearly different pairs of molecules' rates rightly, but its differences are about as far off as the measured ones are large. Against 19 etch rates of Si, Ge and their compounds, each taken as one site's barrier, it's 27 kJ/mol (30%) off, and orders only 16 of 21 clear pairs rightly, so it doesn't predict selectivities. Its 22 activation energies are 30 kJ/mol (51%) too low on average. No molecule tested an oxidation, fluoride's attack on Si, or any bond of Si or Ge but Si–O, and nothing tested HfO₂, ZrO₂, a low-k film or any III–V compound but AlN. For metals, ωB97M-V's barriers are 15 kJ/mol (29%) too low on average for eight exchanges on dissolved Al and Ga. Against nine etch rates of metals' oxides they are 44 (54%) too low, and order only 8 of 14 clear pairs rightly. In our own tests, three new searches in place of the one, with an earlier and less thorough way of following them up, moved 102 barriers by 4 kJ/mol (6%) on average, 13 of them by over 10, and by at most 26. Converging and vibrating the structures again in a triple-zeta basis on every atom moved 21 smaller cases' barriers by 1.2 kJ/mol (1.4%) on average, and by at most 4. The forces leave out the grid's response. Adding it, on a finer grid, moved 34 structures' free energies by 0.3 kJ/mol on average (0.4% of a typical barrier), and by at most 3.", "separate_reactants": {"about": "The zero of every level is the cluster alone at 1 mol/L, and the etchant together with its waters at 1 mol/L, each in the continuum. That leaves out the coming together of HF and HF from a dilute bath, whose free energy is +4 kJ/mol by ωB97M-V at 1 mol/L, from three waters round each. Its metal has taken up no more water there, so the other levels include any that it then binds.", "cluster": {"centre": "Hf6", "centre's_charge": 1.86, "centre's_neighbours": [{"atoms": "Hf6–O5", "group": "O(Hf), which leaves", "length_ang": 1.968, "bond_order": 0.92, "charge": -0.86, "hydrogen_bonds_accepted": 0}, {"atoms": "Hf6–O7", "group": "OH", "length_ang": 1.984, "bond_order": 0.88, "charge": -0.87, "hydrogen_bonds_accepted": 0, "angle_from_the_leaving_atom": 113}, {"atoms": "Hf6–O8", "group": "OH", "length_ang": 2.009, "bond_order": 0.8, "charge": -0.87, "hydrogen_bonds_accepted": 1, "angle_from_the_leaving_atom": 103}, {"atoms": "Hf6–O9", "group": "OH", "length_ang": 1.998, "bond_order": 0.85, "charge": -0.88, "hydrogen_bonds_accepted": 0, "angle_from_the_leaving_atom": 109}], "highest_filled_eV": -10.87, "lowest_empty_eV": 0.514}, "etchant_with_its_waters": {"molecules": "2 HF + 3 H₂O", "highest_filled_eV": -11.835}}, "mechanism": "binding first: the metal takes a new group, beside its waters or in place of one, and the bond breaks afterwards", "lowest_path_found": [{"point": "the reactants' complex", "molecules": "Hf₂H₁₃O₁₀⁺ + HF₂⁻", "free_energy_at_25_C_kJ_per_mol": {"ωB97M-V": -101.1, "PBE0-D3(BJ)": -75.2, "r²SCAN-D4": -93.0, "LC-ωPBE-D3(BJ)": -96.3, "ωB97M-V in C-PCM": -129.8}, "energy_without_thermal_terms_by_ωB97M-V_kJ_per_mol": -184.9, "centre": "Hf6", "centre's_charge": 1.79, "centre's_neighbours": [{"atoms": "Hf6–O5", "group": "OH(Hf), which leaves", "length_ang": 2.225, "bond_order": 0.4, "charge": -0.79, "hydrogen_bonds_accepted": 0}, {"atoms": "Hf6–O7", "group": "OH", "length_ang": 2.053, "bond_order": 0.69, "charge": -0.86, "hydrogen_bonds_accepted": 1, "angle_from_the_leaving_atom": 83}, {"atoms": "Hf6–O8", "group": "OH", "length_ang": 2.052, "bond_order": 0.69, "charge": -0.85, "hydrogen_bonds_accepted": 1, "angle_from_the_leaving_atom": 84}, {"atoms": "Hf6–O9", "group": "OH", "length_ang": 2.025, "bond_order": 0.79, "charge": -0.9, "hydrogen_bonds_accepted": 0, "angle_from_the_leaving_atom": 82}, {"atoms": "Hf6–O14", "group": "OH", "length_ang": 1.96, "bond_order": 0.98, "charge": -0.81, "hydrogen_bonds_accepted": 0, "angle_from_the_leaving_atom": 179}]}, {"point": "saddle 1", "what": "Between the two ends of its descents, Hf6–F10 forms and H18 moves from F10 to F11.", "unstable_mode_per_cm": "76i", "that_mode_mostly_changes": ["Hf6–F10"], "free_energy_at_25_C_kJ_per_mol": {"ωB97M-V": -96.3, "PBE0-D3(BJ)": -68.3, "r²SCAN-D4": -90.1, "LC-ωPBE-D3(BJ)": -90.6, "ωB97M-V in C-PCM": -118.6}, "energy_without_thermal_terms_by_ωB97M-V_kJ_per_mol": -173.3, "centre": "Hf6", "centre's_charge": 1.8, "centre's_neighbours": [{"atoms": "Hf6–O5", "group": "OH(Hf), which leaves", "length_ang": 2.143, "bond_order": 0.5, "charge": -0.81, "hydrogen_bonds_accepted": 0}, {"atoms": "Hf6–O7", "group": "OH", "length_ang": 2.006, "bond_order": 0.84, "charge": -0.88, "hydrogen_bonds_accepted": 0, "angle_from_the_leaving_atom": 87}, {"atoms": "Hf6–O8", "group": "OH₂", "length_ang": 2.25, "bond_order": 0.37, "charge": -0.72, "hydrogen_bonds_accepted": 0, "angle_from_the_leaving_atom": 79}, {"atoms": "Hf6–O9", "group": "OH", "length_ang": 1.983, "bond_order": 0.92, "charge": -0.84, "hydrogen_bonds_accepted": 0, "angle_from_the_leaving_atom": 116}, {"atoms": "Hf6–F10", "group": "F", "length_ang": 3.141, "bond_order": 0.05, "charge": -0.59, "hydrogen_bonds_accepted": 2, "angle_from_the_leaving_atom": 77}, {"atoms": "Hf6–O14", "group": "OH", "length_ang": 2.009, "bond_order": 0.83, "charge": -0.89, "hydrogen_bonds_accepted": 0, "angle_from_the_leaving_atom": 136}], "other_changing_bonds": [{"atoms": "F10–H18", "length_ang": 1.166, "bond_order": 0.39}, {"atoms": "F11–H18", "length_ang": 1.121, "bond_order": 0.43}]}, {"point": "intermediate 1", "what": "an intermediate with the bond whole, and a new group other than water on the metal", "molecules": "Hf₂H₁₄O₁₀F⁺ + F⁻", "free_energy_at_25_C_kJ_per_mol": {"ωB97M-V": -169.7, "PBE0-D3(BJ)": -135.5, "r²SCAN-D4": -159.1, "LC-ωPBE-D3(BJ)": -167.3, "ωB97M-V in C-PCM": -213.6}, "energy_without_thermal_terms_by_ωB97M-V_kJ_per_mol": -251.7, "centre": "Hf6", "centre's_charge": 1.77, "centre's_neighbours": [{"atoms": "Hf6–O5", "group": "OH(Hf), which leaves", "length_ang": 2.201, "bond_order": 0.42, "charge": -0.81, "hydrogen_bonds_accepted": 0}, {"atoms": "Hf6–O7", "group": "OH", "length_ang": 2.019, "bond_order": 0.83, "charge": -0.87, "hydrogen_bonds_accepted": 0, "angle_from_the_leaving_atom": 174}, {"atoms": "Hf6–O8", "group": "OH", "length_ang": 2.064, "bond_order": 0.69, "charge": -0.83, "hydrogen_bonds_accepted": 1, "angle_from_the_leaving_atom": 82}, {"atoms": "Hf6–O9", "group": "OH", "length_ang": 2.081, "bond_order": 0.63, "charge": -0.86, "hydrogen_bonds_accepted": 1, "angle_from_the_leaving_atom": 92}, {"atoms": "Hf6–F10", "group": "F", "length_ang": 2.025, "bond_order": 0.62, "charge": -0.61, "hydrogen_bonds_accepted": 0, "angle_from_the_leaving_atom": 84}, {"atoms": "Hf6–O14", "group": "OH₂", "length_ang": 2.277, "bond_order": 0.35, "charge": -0.73, "hydrogen_bonds_accepted": 0, "angle_from_the_leaving_atom": 82}]}, {"point": "saddle 2", "what": "Between the two ends of its descents, Hf6–F11 forms.", "unstable_mode_per_cm": "117i", "that_mode_mostly_changes": ["Hf6–F11"], "free_energy_at_25_C_kJ_per_mol": {"ωB97M-V": -136.5, "PBE0-D3(BJ)": -94.1, "r²SCAN-D4": -121.6, "LC-ωPBE-D3(BJ)": -127.2, "ωB97M-V in C-PCM": -177.3}, "energy_without_thermal_terms_by_ωB97M-V_kJ_per_mol": -224.3, "centre": "Hf6", "centre's_charge": 1.77, "centre's_neighbours": [{"atoms": "Hf6–O5", "group": "OH(Hf), which leaves", "length_ang": 2.146, "bond_order": 0.49, "charge": -0.81, "hydrogen_bonds_accepted": 0}, {"atoms": "Hf6–O7", "group": "OH₂", "length_ang": 2.35, "bond_order": 0.29, "charge": -0.73, "hydrogen_bonds_accepted": 0, "angle_from_the_leaving_atom": 81}, {"atoms": "Hf6–O8", "group": "OH", "length_ang": 2.024, "bond_order": 0.82, "charge": -0.88, "hydrogen_bonds_accepted": 0, "angle_from_the_leaving_atom": 100}, {"atoms": "Hf6–O9", "group": "OH", "length_ang": 2.016, "bond_order": 0.84, "charge": -0.87, "hydrogen_bonds_accepted": 0, "angle_from_the_leaving_atom": 97}, {"atoms": "Hf6–F10", "group": "F", "length_ang": 2.0, "bond_order": 0.66, "charge": -0.59, "hydrogen_bonds_accepted": 0, "angle_from_the_leaving_atom": 154}, {"atoms": "Hf6–F11", "group": "F", "length_ang": 2.842, "bond_order": 0.11, "charge": -0.68, "hydrogen_bonds_accepted": 3, "angle_from_the_leaving_atom": 76}, {"atoms": "Hf6–O14", "group": "OH₂", "length_ang": 2.288, "bond_order": 0.33, "charge": -0.74, "hydrogen_bonds_accepted": 0, "angle_from_the_leaving_atom": 84}]}, {"point": "intermediate 2", "what": "an intermediate with the bond whole, and a new group other than water on the metal", "molecules": "Hf₂H₁₂O₉F₂ + H₂O", "free_energy_at_25_C_kJ_per_mol": {"ωB97M-V": -213.9, "PBE0-D3(BJ)": -177.1, "r²SCAN-D4": -199.5, "LC-ωPBE-D3(BJ)": -209.0, "ωB97M-V in C-PCM": -261.8}, "energy_without_thermal_terms_by_ωB97M-V_kJ_per_mol": -299.4, "centre": "Hf6", "centre's_charge": 1.81, "centre's_neighbours": [{"atoms": "Hf6–O5", "group": "OH(Hf), which leaves", "length_ang": 2.17, "bond_order": 0.46, "charge": -0.82, "hydrogen_bonds_accepted": 0}, {"atoms": "Hf6–O7", "group": "OH", "length_ang": 2.072, "bond_order": 0.65, "charge": -0.86, "hydrogen_bonds_accepted": 1, "angle_from_the_leaving_atom": 89}, {"atoms": "Hf6–O8", "group": "OH", "length_ang": 2.035, "bond_order": 0.75, "charge": -0.85, "hydrogen_bonds_accepted": 1, "angle_from_the_leaving_atom": 90}, {"atoms": "Hf6–O9", "group": "OH₂", "length_ang": 2.287, "bond_order": 0.34, "charge": -0.73, "hydrogen_bonds_accepted": 0, "angle_from_the_leaving_atom": 81}, {"atoms": "Hf6–F10", "group": "F", "length_ang": 2.007, "bond_order": 0.66, "charge": -0.59, "hydrogen_bonds_accepted": 0, "angle_from_the_leaving_atom": 170}, {"atoms": "Hf6–F11", "group": "F", "length_ang": 2.019, "bond_order": 0.63, "charge": -0.61, "hydrogen_bonds_accepted": 0, "angle_from_the_leaving_atom": 89}]}, {"point": "saddle 3", "what": "Between the two ends of its descents, H21 moves from O3 to O14 and H22 moves from O14 to O5.", "unstable_mode_per_cm": "704i", "that_mode_mostly_changes": ["O5–H22", "O14–H22"], "free_energy_at_25_C_kJ_per_mol": {"ωB97M-V": -158.6, "PBE0-D3(BJ)": -131.1, "r²SCAN-D4": -158.1, "LC-ωPBE-D3(BJ)": -158.5, "ωB97M-V in C-PCM": -200.2}, "energy_without_thermal_terms_by_ωB97M-V_kJ_per_mol": -229.5, "centre": "Hf6", "centre's_charge": 1.81, "centre's_neighbours": [{"atoms": "Hf6–O5", "group": "OH(Hf), which leaves", "length_ang": 2.328, "bond_order": 0.31, "charge": -0.76, "hydrogen_bonds_accepted": 1}, {"atoms": "Hf6–O7", "group": "OH", "length_ang": 1.988, "bond_order": 0.9, "charge": -0.84, "hydrogen_bonds_accepted": 0, "angle_from_the_leaving_atom": 172}, {"atoms": "Hf6–O8", "group": "OH", "length_ang": 2.076, "bond_order": 0.64, "charge": -0.86, "hydrogen_bonds_accepted": 1, "angle_from_the_leaving_atom": 81}, {"atoms": "Hf6–O9", "group": "OH₂", "length_ang": 2.24, "bond_order": 0.38, "charge": -0.74, "hydrogen_bonds_accepted": 0, "angle_from_the_leaving_atom": 83}, {"atoms": "Hf6–F10", "group": "F", "length_ang": 1.994, "bond_order": 0.68, "charge": -0.58, "hydrogen_bonds_accepted": 0, "angle_from_the_leaving_atom": 92}, {"atoms": "Hf6–F11", "group": "F", "length_ang": 2.023, "bond_order": 0.61, "charge": -0.61, "hydrogen_bonds_accepted": 0, "angle_from_the_leaving_atom": 79}], "other_changing_bonds": [{"atoms": "O3–H21", "length_ang": 1.475, "bond_order": 0.22}, {"atoms": "O5–H22", "length_ang": 1.246, "bond_order": 0.38}, {"atoms": "O14–H21", "length_ang": 1.051, "bond_order": 0.61}, {"atoms": "O14–H22", "length_ang": 1.185, "bond_order": 0.45}]}, {"point": "intermediate 3", "what": "an intermediate with the bond whole, and a new group other than water on the metal", "molecules": "Hf₂H₁₂O₉F₂ + H₂O", "free_energy_at_25_C_kJ_per_mol": {"ωB97M-V": -163.0, "PBE0-D3(BJ)": -129.9, "r²SCAN-D4": -155.3, "LC-ωPBE-D3(BJ)": -155.9, "ωB97M-V in C-PCM": -197.4}, "energy_without_thermal_terms_by_ωB97M-V_kJ_per_mol": -244.7, "centre": "Hf6", "centre's_charge": 1.8, "centre's_neighbours": [{"atoms": "Hf6–O5", "group": "OH₂(Hf), which leaves", "length_ang": 2.521, "bond_order": 0.2, "charge": -0.68, "hydrogen_bonds_accepted": 0}, {"atoms": "Hf6–O7", "group": "OH", "length_ang": 1.989, "bond_order": 0.9, "charge": -0.85, "hydrogen_bonds_accepted": 0, "angle_from_the_leaving_atom": 175}, {"atoms": "Hf6–O8", "group": "OH", "length_ang": 2.079, "bond_order": 0.64, "charge": -0.86, "hydrogen_bonds_accepted": 1, "angle_from_the_leaving_atom": 78}, {"atoms": "Hf6–O9", "group": "OH", "length_ang": 2.088, "bond_order": 0.62, "charge": -0.86, "hydrogen_bonds_accepted": 1, "angle_from_the_leaving_atom": 82}, {"atoms": "Hf6–F10", "group": "F", "length_ang": 2.019, "bond_order": 0.62, "charge": -0.61, "hydrogen_bonds_accepted": 0, "angle_from_the_leaving_atom": 79}, {"atoms": "Hf6–F11", "group": "F", "length_ang": 2.059, "bond_order": 0.55, "charge": -0.6, "hydrogen_bonds_accepted": 1, "angle_from_the_leaving_atom": 82}], "imaginary_modes_counted_as_real_per_cm": ["20i"]}, {"point": "saddle 4", "what": "Between the two ends of its descents, Hf6–O5 breaks.", "unstable_mode_per_cm": "86i", "that_mode_mostly_changes": ["O5–Hf6"], "free_energy_at_25_C_kJ_per_mol": {"ωB97M-V": -153.3, "PBE0-D3(BJ)": -123.3, "r²SCAN-D4": -146.0, "LC-ωPBE-D3(BJ)": -148.1, "ωB97M-V in C-PCM": -185.1}, "energy_without_thermal_terms_by_ωB97M-V_kJ_per_mol": -236.3, "centre": "Hf6", "centre's_charge": 1.85, "centre's_neighbours": [{"atoms": "Hf6–O5", "group": "OH₂(Hf), which leaves", "length_ang": 3.068, "bond_order": 0.06, "charge": -0.69, "hydrogen_bonds_accepted": 0}, {"atoms": "Hf6–O7", "group": "OH", "length_ang": 1.983, "bond_order": 0.91, "charge": -0.84, "hydrogen_bonds_accepted": 0, "angle_from_the_leaving_atom": 172}, {"atoms": "Hf6–O8", "group": "OH", "length_ang": 2.063, "bond_order": 0.66, "charge": -0.86, "hydrogen_bonds_accepted": 1, "angle_from_the_leaving_atom": 77}, {"atoms": "Hf6–O9", "group": "OH", "length_ang": 2.07, "bond_order": 0.66, "charge": -0.86, "hydrogen_bonds_accepted": 1, "angle_from_the_leaving_atom": 82}, {"atoms": "Hf6–F10", "group": "F", "length_ang": 2.018, "bond_order": 0.61, "charge": -0.6, "hydrogen_bonds_accepted": 1, "angle_from_the_leaving_atom": 61}, {"atoms": "Hf6–F11", "group": "F", "length_ang": 2.045, "bond_order": 0.58, "charge": -0.59, "hydrogen_bonds_accepted": 1, "angle_from_the_leaving_atom": 81}]}, {"point": "the products' complex", "molecules": "HfH₈O₆ + HfH₆O₄F₂", "free_energy_at_25_C_kJ_per_mol": {"ωB97M-V": -190.5, "PBE0-D3(BJ)": -155.1, "r²SCAN-D4": -180.1, "LC-ωPBE-D3(BJ)": -186.6, "ωB97M-V in C-PCM": -243.5}, "energy_without_thermal_terms_by_ωB97M-V_kJ_per_mol": -267.2, "centre": "Hf6", "centre's_charge": 1.8, "centre's_neighbours": [{"atoms": "Hf6–O5", "group": "OH(Hf), which leaves", "length_ang": 4.253, "bond_order": 0, "charge": -0.83, "hydrogen_bonds_accepted": 1}, {"atoms": "Hf6–O7", "group": "OH₂", "length_ang": 2.218, "bond_order": 0.4, "charge": -0.72, "hydrogen_bonds_accepted": 0}, {"atoms": "Hf6–O8", "group": "OH₂", "length_ang": 2.259, "bond_order": 0.37, "charge": -0.73, "hydrogen_bonds_accepted": 0}, {"atoms": "Hf6–O9", "group": "OH", "length_ang": 2.08, "bond_order": 0.64, "charge": -0.86, "hydrogen_bonds_accepted": 1}, {"atoms": "Hf6–F10", "group": "F", "length_ang": 2.019, "bond_order": 0.63, "charge": -0.61, "hydrogen_bonds_accepted": 0}, {"atoms": "Hf6–F11", "group": "F", "length_ang": 1.996, "bond_order": 0.66, "charge": -0.59, "hydrogen_bonds_accepted": 0}, {"atoms": "Hf6–O14", "group": "OH", "length_ang": 2.007, "bond_order": 0.85, "charge": -0.87, "hydrogen_bonds_accepted": 0}]}], "barrier": {"at_25_C_kJ_per_mol": {"ωB97M-V": 60.6, "PBE0-D3(BJ)": 53.7, "r²SCAN-D4": 53.5, "LC-ωPBE-D3(BJ)": 60.9, "ωB97M-V in C-PCM": 76.7}, "range_over_the_methods_kJ_per_mol": 23.2, "that_range_as_percent_of_ωB97M-V's_barrier": 38, "by_ωB97M-V_it_runs": "from intermediate 2 to saddle 4", "its_parts_by_ωB97M-V_kJ_per_mol": {"energy_in_a_vacuum": 72.8, "the_continuum": -9.6, "zero_point_energy": -3.2, "thermal_enthalpy": -1.0, "minus_T_times_entropy": 1.7}, "the_same_rise_by_the_structures'_B3LYP-D4_kJ_per_mol": 51.4}, "rates": [{"celsius": 25, "barrier_by_ωB97M-V_kJ_per_mol": 60.6, "log10_of_the_rate_per_second_with_1_mol_per_L_of_etchant_with_its_parts_together": {"ωB97M-V": 2.2, "PBE0-D3(BJ)": 3.4, "r²SCAN-D4": 3.4, "LC-ωPBE-D3(BJ)": 2.1, "ωB97M-V in C-PCM": -0.6}}, {"celsius": 80, "barrier_by_ωB97M-V_kJ_per_mol": 60.9, "log10_of_the_rate_per_second_with_1_mol_per_L_of_etchant_with_its_parts_together": {"ωB97M-V": 3.9, "PBE0-D3(BJ)": 4.9, "r²SCAN-D4": 4.9, "LC-ωPBE-D3(BJ)": 3.8, "ωB97M-V in C-PCM": 1.5}}], "another_path": {"mechanism": "binding first: the metal takes a new group, beside its waters or in place of one, and the bond breaks afterwards", "points": ["the reactants' complex", {"point": "saddle 5", "what": "Between the two ends of its descents, Hf6–F10 forms.", "unstable_mode_per_cm": "93i", "that_mode_mostly_changes": ["Hf6–F10"], "free_energy_at_25_C_kJ_per_mol": {"ωB97M-V": -83.8, "PBE0-D3(BJ)": -57.7, "r²SCAN-D4": -80.5, "LC-ωPBE-D3(BJ)": -79.7, "ωB97M-V in C-PCM": -121.6}, "energy_without_thermal_terms_by_ωB97M-V_kJ_per_mol": -168.4, "centre": "Hf6", "centre's_charge": 1.79, "centre's_neighbours": [{"atoms": "Hf6–O5", "group": "O(Hf), which leaves", "length_ang": 1.935, "bond_order": 1.03, "charge": -0.84, "hydrogen_bonds_accepted": 0}, {"atoms": "Hf6–O7", "group": "OH", "length_ang": 1.976, "bond_order": 0.92, "charge": -0.84, "hydrogen_bonds_accepted": 0, "angle_from_the_leaving_atom": 108}, {"atoms": "Hf6–O8", "group": "OH", "length_ang": 2.055, "bond_order": 0.7, "charge": -0.84, "hydrogen_bonds_accepted": 1, "angle_from_the_leaving_atom": 90}, {"atoms": "Hf6–O9", "group": "OH₂", "length_ang": 2.209, "bond_order": 0.42, "charge": -0.73, "hydrogen_bonds_accepted": 0, "angle_from_the_leaving_atom": 86}, {"atoms": "Hf6–F10", "group": "F", "length_ang": 2.911, "bond_order": 0.1, "charge": -0.7, "hydrogen_bonds_accepted": 2, "angle_from_the_leaving_atom": 90}, {"atoms": "Hf6–O14", "group": "OH₂", "length_ang": 2.285, "bond_order": 0.34, "charge": -0.73, "hydrogen_bonds_accepted": 0, "angle_from_the_leaving_atom": 144}]}, {"point": "intermediate 4", "what": "an intermediate with the bond whole, and a new group other than water on the metal", "molecules": "Hf₂H₁₄O₁₀F⁺ + F⁻", "free_energy_at_25_C_kJ_per_mol": {"ωB97M-V": -154.0, "PBE0-D3(BJ)": -120.6, "r²SCAN-D4": -143.4, "LC-ωPBE-D3(BJ)": -148.5, "ωB97M-V in C-PCM": -196.2}, "energy_without_thermal_terms_by_ωB97M-V_kJ_per_mol": -241.7, "centre": "Hf6", "centre's_charge": 1.74, "centre's_neighbours": [{"atoms": "Hf6–O5", "group": "O(Hf), which leaves", "length_ang": 2.009, "bond_order": 0.79, "charge": -0.85, "hydrogen_bonds_accepted": 0}, {"atoms": "Hf6–O7", "group": "OH", "length_ang": 2.011, "bond_order": 0.84, "charge": -0.87, "hydrogen_bonds_accepted": 0, "angle_from_the_leaving_atom": 101}, {"atoms": "Hf6–O8", "group": "OH", "length_ang": 2.059, "bond_order": 0.69, "charge": -0.85, "hydrogen_bonds_accepted": 1, "angle_from_the_leaving_atom": 96}, {"atoms": "Hf6–O9", "group": "OH₂", "length_ang": 2.3, "bond_order": 0.33, "charge": -0.72, "hydrogen_bonds_accepted": 0, "angle_from_the_leaving_atom": 84}, {"atoms": "Hf6–F10", "group": "F", "length_ang": 2.03, "bond_order": 0.61, "charge": -0.62, "hydrogen_bonds_accepted": 0, "angle_from_the_leaving_atom": 157}, {"atoms": "Hf6–O14", "group": "OH₂", "length_ang": 2.324, "bond_order": 0.31, "charge": -0.69, "hydrogen_bonds_accepted": 0, "angle_from_the_leaving_atom": 83}]}, {"point": "saddle 6", "what": "Between the two ends of its descents, H25 moves from F11 to O5.", "unstable_mode_per_cm": "300i", "that_mode_mostly_changes": ["F11–H25", "O5–H25"], "free_energy_at_25_C_kJ_per_mol": {"ωB97M-V": -118.9, "PBE0-D3(BJ)": -94.6, "r²SCAN-D4": -114.6, "LC-ωPBE-D3(BJ)": -115.8, "ωB97M-V in C-PCM": -140.0}, "energy_without_thermal_terms_by_ωB97M-V_kJ_per_mol": -197.8, "centre": "Hf6", "centre's_charge": 1.9, "centre's_neighbours": [{"atoms": "Hf6–O5", "group": "OH(Hf), which leaves", "length_ang": 2.02, "bond_order": 0.74, "charge": -0.84, "hydrogen_bonds_accepted": 0}, {"atoms": "Hf6–O7", "group": "OH", "length_ang": 2.009, "bond_order": 0.78, "charge": -0.84, "hydrogen_bonds_accepted": 1, "angle_from_the_leaving_atom": 109}, {"atoms": "Hf6–O8", "group": "OH₂", "length_ang": 2.29, "bond_order": 0.34, "charge": -0.74, "hydrogen_bonds_accepted": 0, "angle_from_the_leaving_atom": 81}, {"atoms": "Hf6–O9", "group": "OH", "length_ang": 2.03, "bond_order": 0.76, "charge": -0.83, "hydrogen_bonds_accepted": 1, "angle_from_the_leaving_atom": 90}, {"atoms": "Hf6–F10", "group": "F", "length_ang": 1.979, "bond_order": 0.71, "charge": -0.56, "hydrogen_bonds_accepted": 0, "angle_from_the_leaving_atom": 124}], "other_changing_bonds": [{"atoms": "O5–H25", "length_ang": 1.165, "bond_order": 0.45}, {"atoms": "F11–H25", "length_ang": 1.198, "bond_order": 0.36}]}, "intermediate 1", "saddle 2", "intermediate 2", "saddle 3", "intermediate 3", "saddle 4", "the products' complex"], "barrier_at_25_C_kJ_per_mol": {"ωB97M-V": 60.6, "PBE0-D3(BJ)": 53.7, "r²SCAN-D4": 53.5, "LC-ωPBE-D3(BJ)": 60.9, "ωB97M-V in C-PCM": 76.7}}, "other_minima": [{"point": "intermediate 5", "what": "an intermediate with the bond whole, and a new group other than water on the metal", "molecules": "Hf₂H₁₂O₉F₂ + H₂O", "free_energy_at_25_C_kJ_per_mol": {"ωB97M-V": -198.8, "PBE0-D3(BJ)": -161.0, "r²SCAN-D4": -185.8, "LC-ωPBE-D3(BJ)": -188.7, "ωB97M-V in C-PCM": -249.6}, "energy_without_thermal_terms_by_ωB97M-V_kJ_per_mol": -284.0, "centre": "Hf6", "centre's_charge": 1.76, "centre's_neighbours": [{"atoms": "Hf6–O5", "group": "O(Hf), which leaves", "length_ang": 1.941, "bond_order": 1.0, "charge": -0.85, "hydrogen_bonds_accepted": 0}, {"atoms": "Hf6–O7", "group": "OH", "length_ang": 2.042, "bond_order": 0.74, "charge": -0.85, "hydrogen_bonds_accepted": 1, "angle_from_the_leaving_atom": 96}, {"atoms": "Hf6–O8", "group": "OH₂", "length_ang": 2.329, "bond_order": 0.3, "charge": -0.7, "hydrogen_bonds_accepted": 0, "angle_from_the_leaving_atom": 167}, {"atoms": "Hf6–O9", "group": "OH₂", "length_ang": 2.283, "bond_order": 0.34, "charge": -0.73, "hydrogen_bonds_accepted": 0, "angle_from_the_leaving_atom": 85}, {"atoms": "Hf6–F10", "group": "F", "length_ang": 2.01, "bond_order": 0.64, "charge": -0.6, "hydrogen_bonds_accepted": 0, "angle_from_the_leaving_atom": 101}, {"atoms": "Hf6–F11", "group": "F", "length_ang": 2.056, "bond_order": 0.53, "charge": -0.6, "hydrogen_bonds_accepted": 1, "angle_from_the_leaving_atom": 98}]}], "ways_into_side_wells": [{"from": "intermediate 2", "to": "intermediate 5", "point": "saddle 7", "what": "Between the two ends of its descents, H22 moves from O14 to O4 and H25 moves from O5 to O14.", "unstable_mode_per_cm": "952i", "that_mode_mostly_changes": ["O14–H25", "O5–H25", "O14–H22", "O4–H22"], "free_energy_at_25_C_kJ_per_mol": {"ωB97M-V": -172.2, "PBE0-D3(BJ)": -144.2, "r²SCAN-D4": -173.0, "LC-ωPBE-D3(BJ)": -172.1, "ωB97M-V in C-PCM": -217.4}, "energy_without_thermal_terms_by_ωB97M-V_kJ_per_mol": -241.6, "centre": "Hf6", "centre's_charge": 1.8, "centre's_neighbours": [{"atoms": "Hf6–O5", "group": "OH(Hf), which leaves", "length_ang": 2.072, "bond_order": 0.63, "charge": -0.86, "hydrogen_bonds_accepted": 0}, {"atoms": "Hf6–O7", "group": "OH₂", "length_ang": 2.272, "bond_order": 0.35, "charge": -0.72, "hydrogen_bonds_accepted": 0, "angle_from_the_leaving_atom": 83}, {"atoms": "Hf6–O8", "group": "OH", "length_ang": 2.005, "bond_order": 0.85, "charge": -0.87, "hydrogen_bonds_accepted": 0, "angle_from_the_leaving_atom": 97}, {"atoms": "Hf6–O9", "group": "OH₂", "length_ang": 2.247, "bond_order": 0.37, "charge": -0.73, "hydrogen_bonds_accepted": 0, "angle_from_the_leaving_atom": 84}, {"atoms": "Hf6–F10", "group": "F", "length_ang": 2.019, "bond_order": 0.63, "charge": -0.61, "hydrogen_bonds_accepted": 0, "angle_from_the_leaving_atom": 159}, {"atoms": "Hf6–F11", "group": "F", "length_ang": 1.991, "bond_order": 0.68, "charge": -0.58, "hydrogen_bonds_accepted": 0, "angle_from_the_leaving_atom": 97}], "other_changing_bonds": [{"atoms": "O4–H22", "length_ang": 1.118, "bond_order": 0.52}, {"atoms": "O5–H25", "length_ang": 1.149, "bond_order": 0.47}, {"atoms": "O14–H22", "length_ang": 1.328, "bond_order": 0.33}, {"atoms": "O14–H25", "length_ang": 1.294, "bond_order": 0.36}]}], "net_reaction": {"about": "That bond's reaction with the neutral reagent, between separate molecules in the continuum with no explicit water, each at 1 mol/L but for water, which is pure. Against eight measured equilibria, ωB97M-V's net reactions are 28 kJ/mol (109%) too favourable for the four in which HF replaces a borate's OH, and 6 (47%) off on average for the rest. Against the NBS tables (Wagman et al., J. Phys. Chem. Ref. Data 11, Suppl. 2, 1982), ωB97M-V in SMD hydrates a lone HF 14 kJ/mol (43%) too weakly, and a water 4 kJ/mol (16%) too strongly, which by itself makes the side with HF too high.", "smiles": "F + [OH][Hf]([OH])([OH])[O][Hf]([OH])([OH])[OH] >> [OH][Hf]([OH])([OH])[F] + [OH][Hf]([OH])([OH])[OH]", "free_energy_at_25_C_kJ_per_mol": {"ωB97M-V": -49.7, "PBE0-D3(BJ)": -47.3, "r²SCAN-D4": -50.1, "LC-ωPBE-D3(BJ)": -52.9, "CCSD(T)": -40.8, "ωB97M-V in C-PCM": -46.7}, "energy_without_thermal_terms_by_ωB97M-V_kJ_per_mol": -29.5}, "other_saddles_or_held_points": {"about": "These are the structures' own B3LYP-D4 energies, with no thermal terms, above the reactants' complex. None is on the paths above.", "list": [{"between": ["the products' complex", "intermediate 2"], "is_a_saddle": true, "energy_kJ_per_mol": -36.5, "changing_bonds_ang": ["O–Hf 3.23"]}, {"between": ["intermediate 1", "an intermediate with the bond whole, and a new group other than water on the metal"], "is_a_saddle": true, "energy_kJ_per_mol": -21.7, "changing_bonds_ang": ["Hf–O 2.39", "O–H 1.25", "F–H 1.12"]}, {"between": ["intermediate 5", "intermediate 4"], "is_a_saddle": true, "energy_kJ_per_mol": -11.3, "changing_bonds_ang": ["Hf–F 3.02"]}, {"between": ["the products' complex", "an intermediate with the bond whole, and a new group other than water on the metal"], "is_a_saddle": true, "energy_kJ_per_mol": -3.6, "changing_bonds_ang": ["O–Hf 2.95"]}, {"between": ["intermediate 4", "intermediate 2"], "is_a_saddle": true, "energy_kJ_per_mol": -2.4, "changing_bonds_ang": ["O–H 1.08", "Hf–F 2.97", "F–H 1.34"]}]}, "starts_in_the_search": 9363, "series": ["M(OH)₃–OM(OH)₃, in which what changes is the element M", "Hf(OH)₃ bound to a metal through O, in which what changes is the group that leaves", "Hf(OH)₃–OHf(OH)₃ with each etchant"], "structures_ang": {"the separate cluster": ["O -1.800 1.002 2.934", "Hf -0.548 -0.175 1.911", "O -1.511 -1.560 0.855", "O 0.728 -0.978 3.224", "O 0.408 0.819 0.498", "Hf 0.603 0.547 -1.441", "O 2.437 0.015 -1.981", "O -0.698 -0.933 -1.832", "O 0.066 2.229 -2.377", "H -2.575 1.449 2.565", "H -1.360 -1.530 -0.115", "H 1.362 -1.684 3.034", "H 3.184 -0.222 -1.414", "H -0.691 -1.492 -2.621", "H 0.396 2.512 -3.241"], "the reactants' complex": ["O -0.306 2.863 -1.822", "Hf 0.564 1.592 -0.565", "O 1.455 2.989 0.533", "O 2.417 1.277 -1.796", "O -1.143 1.140 0.576", "Hf -2.003 -0.732 1.418", "O -0.255 -0.754 2.495", "O -1.878 -1.408 -0.515", "O -3.493 0.531 1.953", "F 2.308 -1.177 -2.605", "F 2.689 -2.084 -0.517", "O -0.051 -0.152 -1.831", "O 1.514 0.004 0.726", "O -2.773 -2.364 2.181", "H -0.906 2.701 -2.562", "H 2.109 2.915 1.241", "H 3.263 1.521 -1.389", "H 2.540 -1.713 -1.494", "H -2.080 -2.333 -0.718", "H -4.277 0.185 2.401", "H -1.764 1.880 0.662", "H -0.053 -1.525 3.044", "H -0.749 -0.739 -1.383", "H 0.666 -0.719 -2.198", "H 1.947 -0.779 0.314", "H 0.921 -0.340 1.466", "H 2.526 0.361 -2.187", "H -3.184 -3.141 2.569"], "saddle 1": ["O 1.040 0.143 -3.620", "Hf 1.108 0.219 -1.625", "O 3.090 -0.014 -1.502", "O 0.986 2.239 -1.257", "O 0.881 -0.200 0.507", "Hf -0.347 0.374 2.167", "O -0.334 -1.560 2.698", "O -0.224 2.309 1.023", "O 0.604 1.146 3.726", "F -2.372 -1.028 0.216", "F -1.067 -2.904 0.190", "O -1.171 0.436 -1.542", "O 0.553 -1.977 -1.654", "O -2.291 0.799 2.445", "H 0.452 -0.231 -4.287", "H 3.621 0.022 -0.695", "H 1.788 2.780 -1.300", "H -1.737 -2.006 0.215", "H -1.018 2.862 0.976", "H 1.102 0.624 4.372", "H 1.381 -0.995 0.753", "H -0.457 -2.265 2.041", "H -1.678 -0.096 -0.868", "H -1.520 1.340 -1.505", "H -0.029 -2.379 -0.954", "H 0.290 -2.365 -2.504", "H 0.259 2.380 0.130", "H -2.911 0.346 1.853"], "intermediate 1": ["O -0.530 -0.151 3.415", "Hf 0.513 -0.727 1.803", "O 1.641 -2.043 2.721", "O 1.583 -1.291 -0.111", "O -0.636 0.553 0.524", "Hf -1.265 0.544 -1.585", "O -1.967 0.677 -3.474", "O -2.011 -1.310 -1.067", "O 0.571 -0.227 -2.190", "F -2.743 1.765 -0.934", "F 1.935 2.441 -0.097", "O 1.906 0.938 1.788", "O -0.973 -2.199 1.090", "O -0.047 2.466 -1.626", "H -1.252 0.491 3.422", "H 2.257 -2.743 2.957", "H 1.731 -2.236 -0.267", "H 0.766 2.474 -1.003", "H -2.313 -1.940 -1.737", "H 1.221 0.314 -2.659", "H -0.915 1.363 0.978", "H -2.789 1.097 -3.762", "H 2.814 0.799 2.098", "H 1.931 1.605 0.953", "H -1.428 -1.933 0.202", "H -0.701 -3.128 1.018", "H 1.228 -0.890 -0.987", "H -0.527 3.294 -1.469"], "saddle 2": ["O -1.098 3.608 -0.101", "Hf -0.941 1.665 -0.372", "O -2.490 1.454 -1.640", "O 1.155 1.782 0.461", "O -0.240 -0.375 -0.711", "Hf 0.200 -2.186 0.352", "O 2.286 -1.827 -0.668", "O -1.683 -2.807 0.758", "O 0.095 -3.433 -1.229", "F 1.250 -3.311 1.629", "F 2.128 -0.344 1.333", "O -1.758 1.014 1.381", "O 0.348 1.992 -2.287", "O -0.230 -0.924 2.212", "H -0.810 4.518 0.023", "H -0.693 -3.964 -1.406", "H 1.389 2.523 1.039", "H -2.094 1.630 2.047", "H -2.112 -2.476 1.560", "H -2.762 0.614 -2.032", "H 1.595 0.939 0.830", "H -0.867 -0.171 1.994", "H 2.896 -2.582 -0.691", "H -0.055 2.502 -3.010", "H -0.022 -0.495 -1.650", "H 1.242 2.350 -2.165", "H 0.649 -0.499 2.323", "H 2.622 -1.195 0.021"], "intermediate 2": ["O -1.507 -1.489 2.608", "Hf -0.248 -1.578 1.040", "O -1.550 -2.166 -0.435", "O 1.421 -0.459 2.097", "O -0.671 0.477 0.485", "Hf -0.877 1.610 -1.353", "O 0.579 0.412 -2.213", "O 0.451 2.979 -0.643", "O -2.286 -0.119 -1.858", "F -1.306 2.430 -3.134", "F -2.529 2.494 -0.600", "O 0.623 -3.286 1.596", "O 1.275 -1.490 -0.662", "O 2.323 1.714 0.900", "H -2.213 -0.839 2.722", "H -3.238 0.027 -1.745", "H 2.188 -0.976 2.387", "H 1.470 -3.727 1.454", "H 0.182 3.810 -0.225", "H -2.055 -0.963 -1.337", "H 1.772 0.379 1.662", "H 2.693 2.374 1.505", "H -1.366 -2.942 -0.983", "H 1.062 -0.742 -1.329", "H -0.619 1.075 1.246", "H 2.199 -1.373 -0.396", "H 1.643 2.200 0.360", "H 0.585 0.166 -3.148"], "saddle 3": ["O 0.575 -1.021 -1.693", "Hf 1.049 1.138 -1.171", "O -0.585 1.541 -2.467", "O 1.117 3.016 -0.457", "O -0.650 0.655 0.438", "Hf -0.978 -1.071 1.966", "O -0.999 -2.499 3.350", "O -0.471 -2.196 0.297", "O 1.225 -0.820 2.288", "F -2.938 -1.101 1.607", "F -1.172 0.540 3.175", "O 2.277 0.313 0.303", "O 2.454 1.233 -2.588", "O -2.533 0.900 -1.060", "H 0.156 -1.552 -0.915", "H -0.546 1.234 -3.384", "H 0.539 3.750 -0.705", "H 3.157 -0.023 0.083", "H -0.250 -3.135 0.379", "H 1.715 -0.352 1.498", "H -1.854 1.166 -1.817", "H -1.691 0.731 -0.242", "H -0.674 1.458 0.988", "H 1.530 -0.403 3.109", "H -2.913 0.038 -1.296", "H 2.785 0.499 -3.123", "H -0.015 -1.137 -2.453", "H -0.309 -2.906 3.889"], "intermediate 3": ["O 0.177 -1.146 -2.171", "Hf 1.039 0.874 -1.690", "O -0.339 1.640 -2.923", "O 1.393 2.456 -0.516", "O -0.839 0.566 -0.054", "Hf -1.053 -1.278 1.651", "O -1.354 -2.777 2.924", "O -0.584 -2.349 -0.068", "O 0.984 -0.894 1.901", "F -2.984 -1.047 1.111", "F -1.337 0.309 2.931", "O 2.154 -0.469 -0.296", "O 2.636 0.921 -2.879", "O -0.735 2.585 1.638", "H -0.145 -1.689 -1.351", "H -0.960 1.206 -3.522", "H 0.869 2.717 0.259", "H 1.711 -0.655 0.626", "H -0.836 -3.278 -0.173", "H 2.448 -1.326 -0.641", "H -0.981 1.931 2.330", "H -1.651 0.543 -0.589", "H -0.885 1.419 0.474", "H 1.291 -0.257 2.562", "H -1.443 3.247 1.636", "H 2.662 1.126 -3.824", "H -0.545 -1.154 -2.817", "H -0.693 -3.224 3.470"], "saddle 4": ["O 0.800 -0.920 -1.622", "Hf 1.188 1.278 -1.404", "O -0.251 1.840 -2.689", "O 1.783 3.092 -0.785", "O -0.530 1.070 0.057", "Hf -0.906 -1.433 1.792", "O -1.270 -2.886 3.091", "O -0.842 -2.194 -0.124", "O 1.163 -1.434 1.739", "F -0.746 0.364 2.699", "F -2.873 -0.985 1.457", "O 2.244 0.508 0.435", "O 2.670 0.972 -2.726", "O -3.103 0.913 -0.447", "H 1.545 -1.510 -1.812", "H -1.167 2.050 -2.462", "H 2.447 3.310 -0.118", "H 2.567 1.163 1.072", "H -1.671 -2.372 -0.591", "H 1.831 -0.259 0.973", "H -3.225 0.237 0.257", "H -1.503 1.111 -0.189", "H -0.452 1.322 0.995", "H 1.611 -2.234 1.426", "H -3.635 1.675 -0.172", "H 2.777 0.209 -3.310", "H 0.140 -1.440 -1.035", "H -0.588 -3.444 3.492"], "the products' complex": ["O 3.470 1.027 -0.445", "Hf 1.969 0.181 0.614", "O 3.109 -0.894 1.883", "O 0.658 1.428 -0.759", "O 1.454 -1.415 -0.578", "Hf -2.739 -0.878 -1.043", "O -1.708 -1.250 0.886", "O -0.745 -1.539 -1.873", "O -1.858 1.003 -0.934", "F -3.299 -2.798 -0.765", "F -3.214 -0.869 -2.981", "O 2.226 2.136 1.865", "O 0.228 0.143 1.755", "O -4.484 -0.192 -0.326", "H 3.611 1.944 -0.712", "H 4.070 -0.993 1.839", "H 0.993 1.676 -1.633", "H 0.141 -1.494 -1.360", "H -0.545 -1.426 -2.814", "H -2.325 1.745 -0.524", "H 1.812 -2.296 -0.402", "H -0.919 -0.684 1.243", "H 3.115 2.524 1.906", "H 1.869 2.171 2.767", "H -1.620 -2.147 1.242", "H -0.137 0.912 2.215", "H -0.350 1.263 -0.844", "H -4.781 0.722 -0.222"], "saddle 5": ["O 0.763 0.455 -3.655", "Hf 1.125 0.060 -1.708", "O 3.122 0.152 -1.908", "O 0.864 2.194 -1.108", "O 0.986 -0.233 0.299", "Hf 0.056 0.230 1.931", "O 1.362 0.243 3.414", "O -0.053 2.193 1.333", "O -0.640 -1.866 1.962", "F -2.462 0.216 0.470", "F -0.272 -3.221 -0.048", "O -1.154 -0.006 -1.628", "O 0.963 -2.122 -1.851", "O -2.013 0.483 2.868", "H -0.016 0.624 -4.200", "H 3.758 0.023 -1.192", "H 0.420 2.814 -1.707", "H -1.460 -2.140 2.399", "H -0.690 2.849 1.649", "H -0.502 -2.454 1.111", "H -2.204 1.340 3.284", "H 2.319 0.109 3.408", "H -1.669 0.351 -2.365", "H -1.711 0.091 -0.778", "H 0.429 -2.610 -1.095", "H 0.736 -2.532 -2.700", "H 0.462 2.311 -0.180", "H -2.520 0.447 1.993"], "intermediate 4": ["O 2.337 0.270 -1.441", "Hf 0.166 0.777 -1.050", "O -1.894 0.813 -1.027", "O -0.084 -1.466 -1.327", "O 0.431 0.458 0.870", "Hf -0.325 -0.775 2.265", "O 1.353 -1.316 3.233", "O -0.487 -2.426 1.045", "O -2.343 -0.125 1.374", "F -1.544 -1.373 3.774", "F 2.524 -0.033 -3.880", "O 0.181 0.563 -3.333", "O 0.495 2.746 -1.187", "O -0.523 1.197 3.479", "H 2.701 -0.473 -0.934", "H -2.370 1.629 -1.242", "H -0.732 -1.787 -1.973", "H -3.106 -0.721 1.423", "H 1.111 0.331 -3.702", "H -2.294 0.236 0.431", "H 2.546 0.099 -2.438", "H 2.253 -1.159 2.920", "H 0.097 1.914 3.269", "H -0.145 1.328 -3.832", "H -0.006 -3.240 1.251", "H 0.502 3.316 -1.967", "H -0.262 -1.944 -0.447", "H -0.583 1.161 4.447"], "saddle 6": ["O -1.699 -1.156 2.651", "Hf -0.284 -1.184 1.228", "O -1.643 -2.163 -0.331", "O 1.142 -0.014 2.117", "O -1.033 0.550 0.233", "Hf -0.835 1.159 -1.683", "O 0.944 0.531 -2.372", "O 0.273 2.879 -0.655", "O -1.903 -0.447 -2.317", "F -1.902 2.611 -2.503", "F -1.248 2.493 1.552", "O 0.385 -3.031 1.657", "O 1.250 -1.398 -0.519", "O 2.373 1.790 0.530", "H -1.998 -1.913 3.172", "H -1.795 -1.613 -1.160", "H 1.778 -0.406 2.733", "H 0.926 -3.673 1.181", "H -0.261 3.109 0.142", "H -2.040 -0.737 -3.230", "H 1.945 1.129 1.144", "H 2.849 2.405 1.107", "H -1.404 -3.056 -0.620", "H 1.265 -0.713 -1.243", "H -1.162 1.466 0.942", "H 1.253 -2.259 -0.964", "H 1.127 2.526 -0.254", "H 1.698 1.116 -2.541"], "intermediate 5": ["O -2.182 -1.669 0.092", "Hf -1.586 -0.243 -1.282", "O -1.545 1.304 0.489", "O -3.374 0.677 -1.620", "O 0.352 -0.531 -0.755", "Hf 1.474 -0.718 0.818", "O 2.823 0.722 0.292", "O 2.408 -1.216 2.892", "O -0.100 -2.210 1.528", "F 2.613 -2.293 0.306", "F 0.466 0.586 2.048", "O -1.667 -1.361 -2.964", "O -0.650 1.543 -2.366", "O 1.620 2.499 -1.373", "H -3.077 -1.717 0.456", "H -2.380 1.435 0.965", "H -3.742 1.522 -1.336", "H -0.991 -2.013 -3.194", "H 2.013 -0.916 3.726", "H -0.286 -2.299 2.476", "H 2.095 1.862 -0.773", "H 0.214 1.906 -2.003", "H 2.259 2.727 -2.064", "H 3.472 1.105 0.898", "H -0.855 1.117 1.172", "H -1.219 2.304 -2.558", "H 2.834 -2.069 3.078", "H -0.988 -2.054 1.052"], "saddle 7": ["O -0.132 0.663 2.420", "Hf -1.293 0.117 0.814", "O -0.928 -1.890 0.929", "O -2.461 0.210 -1.055", "O 0.287 0.264 -0.598", "Hf 2.267 -0.344 -0.664", "O 2.261 0.301 1.515", "O 2.269 -1.015 -2.553", "O 1.448 -2.305 0.065", "F 4.016 -1.155 -0.066", "F 3.058 1.417 -1.153", "O -3.076 0.130 1.746", "O -1.458 2.441 0.583", "O -0.802 0.929 -2.666", "H 2.826 -0.160 2.154", "H -1.384 -2.495 1.531", "H -3.323 0.651 -1.075", "H -4.000 0.152 1.469", "H 1.921 -1.847 -2.896", "H 1.980 -2.865 0.651", "H -1.876 2.756 -0.236", "H -1.826 0.553 -1.909", "H 0.506 -2.252 0.454", "H 1.362 0.467 1.959", "H -0.112 0.579 -1.629", "H -0.627 2.937 0.661", "H -0.657 0.268 -3.358", "H -0.249 1.492 2.904"]}, "run_times": ["search by a learned potential (OrbMol-v2) plus a model of solvation (28 atoms): 736 s on 32 vCPUs (Intel Xeon).", "convergence of saddles, with the descents to their ends, by B3LYP-D4 in C-PCM water, in PySCF, 18 runs (28 atoms): 632 to 1,480 s each on 16 vCPUs (AMD EPYC, Intel Xeon).", "relaxation of the lowest candidates by B3LYP-D4 in C-PCM water, in PySCF, 10 runs (28 atoms): 247 to 876 s each on 16 vCPUs (AMD EPYC, Intel Xeon).", "search by a learned potential (OrbMol-v2) plus a model of solvation, 5 runs (13 to 28 atoms): 150 to 2,178 s each on 16 vCPUs (AMD EPYC, Intel Xeon).", "vibrations by B3LYP-D4 in C-PCM water, in PySCF, 17 runs (28 atoms): 782 to 1,864 s each on 32 vCPUs (AMD EPYC, Intel Xeon).", "def2-TZVPD single points in PySCF, in four functionals in SMD water, and in ωB97M-V also in C-PCM and a vacuum, 26 runs (28 atoms): 758 to 1,649 s each on 8 vCPUs (AMD EPYC, Intel Xeon).", "relaxation of the lowest candidates by B3LYP-D4 in C-PCM water, in PySCF (15 atoms): 427 s on 8 vCPUs (AMD EPYC).", "vibrations by B3LYP-D4 in C-PCM water, in PySCF (15 atoms): 311 s on 16 vCPUs (AMD EPYC).", "relaxation of the lowest candidates by B3LYP-D4 in C-PCM water, in PySCF, 5 runs (2 to 13 atoms): 12 to 189 s each on 4 vCPUs (AMD EPYC).", "vibrations by B3LYP-D4 in C-PCM water, in PySCF, 5 runs (2 to 13 atoms): 7 to 180 s each on 4 vCPUs (AMD EPYC).", "def2-TZVPD single points in PySCF, in four functionals in SMD water, and in ωB97M-V also in C-PCM and a vacuum, 6 runs (2 to 15 atoms): 11 to 422 s each on 4 vCPUs (AMD EPYC).", "search by a learned potential (OrbMol-v2) plus a model of solvation, 3 runs (2 to 9 atoms): 11 to 290 s each on 4 vCPUs (AMD EPYC)."]}